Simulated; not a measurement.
{"formula": "Hf2Co2Ni", "space_group": "Immm", "property": "altermagnetism and spin splitting", "method": {"name": "r²SCAN", "program": "dft", "known_error": "Its classing of a given order agreed with a second analysis for all 137 antiferromagnets in our tests, so it is as sure as the calculated order and structure."}, "notes": ["The values leave out spin–orbit coupling.", "The remaining notes are on the crystal's structure and ground state.", "r²SCAN puts the magnetic metals Cr, Fe and Co too low in energy beside many of their compounds, so one that has been made can seem unstable, most of all where that element is among its competing phases.", "r²SCAN can give a metal moments that are too large, or that the real one lacks, and can choose the wrong order."], "structure": {"cell": {"a": 4.001, "b": 5.006, "c": 7.34}, "sites": [["Hf", "4i", 0, 0, 0.2898], ["Co", "4g", 0, 0.2794, 0], ["Ni", "2b", 0, 0.5, 0.5]], "relaxed_in": "r²SCAN", "starting_structure": "a calculated one from the Alexandria database"}, "values": {"is_altermagnet": false, "largest_spin_moment_within_a_sphere_μB": 0.72}, "ground_state": {"method": "r²SCAN", "program": "dft", "energy_above_hull_meV_per_atom": 158, "magnetic_order": "antiferromagnetic"}, "notes_on_the_results": {"notes": ["In the calculated order, spins are parallel out to 4.00 Å, and opposed in all of the Co–Co pairs at 4.19 Å and in none at 4.57 Å. The real crystal's pattern can be another.", "It isn't an altermagnet, since a translation takes one spin's atoms to the other's, which makes the two spins' bands the same at every k-point. None of the orders that were searched is one."]}}